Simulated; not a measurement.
{"formula": "CaMn2As2", "space_group": "P-3m1", "property": "relaxed structure and formation energy", "method": {"name": "r²SCAN", "program": "dft", "known_error": "On compounds other than oxides and halides in our tests, it missed measured formation enthalpies by 0.06 eV per atom and volumes by 1.6% on average. Its competing phases and elements may have used any of our builds. Put on one zero, their energies agreed within 0.13 meV per atom in nine of ten, but about one magnetic run in fifty ended in another state."}, "notes": ["A learned potential took the relaxation's first steps, and DFT finished it. No distortion of lower symmetry was looked for, except any that an order of spins or orbitals brings, so the crystal may be unstable against one.", "The hull is built from a list of measured and predicted phases of these elements, in the same method. Most of those were relaxed by a learned potential and then loosely by DFT, which in a few left the potential's cell as it was.", "In our tests the cohesive energies of 22 transition metals missed by 0.4 eV per atom on average, and a compound carries its elements' errors in proportion.", "A non-collinear magnetic order, of which none was calculated, may be lower.", "r²SCAN can choose the wrong magnetic order, or give one to a crystal that really has none."], "caution": "Some of these results are doubtful; see the notes after them.", "values": {"formation_energy_eV_per_atom": -0.918, "energy_above_hull_meV_per_atom": 0, "cohesive_energy_eV_per_atom": 3.77, "band_gap_eV": 0.39, "gap_is_direct": false, "least_direct_gap_eV": 1.23, "density_g_per_cm3": 4.62, "volume_Å3_per_atom": 21.54, "magnetic_order": "antiferromagnetic", "kind_of_order_is_decided_in_this_method": true, "net_moment_μB_per_formula_unit": 0.0, "dimensions_of_bonding": 3, "is_polar": false, "nearest_neighbours_Å": {"Mn–As": 2.52, "Ca–As": 3.03}, "neighbours": {"Ca": "6 As at 3.03 Å [CaAs₆ octahedron]", "Mn": "4 As (1 at 2.52 and 3 at 2.58 Å) and 3 Mn at 2.96 Å [MnAs₄ tetrahedron]", "As": "4 Mn (1 at 2.52 and 3 at 2.58 Å) and 3 Ca at 3.03 Å"}, "shortest_distances_of_other_pairs_Å": {"Ca–Mn": 3.6}, "lowest_mixture_of_other_formulas": [{"formula": "Mn3As2", "space_group": "Ibam", "share_of_atoms": 0.5, "formation_energy_eV_per_atom": -0.43, "structure_is_from": "our own calculations"}, {"formula": "Ca2MnAs2", "space_group": "Ibam", "share_of_atoms": 0.5, "formation_energy_eV_per_atom": -1.173, "structure_is_from": "our own calculations"}], "energy_above_that_mixture_meV_per_atom": -117}, "structure": {"cell": {"a": 4.225, "c": 6.968}, "sites": [["Ca", "1a", 0, 0, 0], ["Mn", "2d", "1/3", "2/3", 0.3797], ["As", "2d", "1/3", "2/3", 0.7414]], "relaxed_in": "r²SCAN", "before_relaxation": {"source": "a calculated one from the Materials Project", "space_group": "P-3m1", "cell": {"a": 4, "c": 6.996}, "sites": [["Ca", "1a", 0, 0, 0], ["Mn", "2d", "1/3", "2/3", 0.3841], ["As", "2d", "1/3", "2/3", 0.7291]]}}, "measured": ["The measured magnetic order is antiferromagnetic, down to 1.8 K, by magnetic susceptibility, on a single crystal (Sangeetha et al., arXiv:1605.02052, 2016).", "The measured Néel temperature is 62 ± 3 K, by heat capacity, on a single crystal (Sangeetha et al., arXiv:1605.02052, 2016).", "The measured direction of the moments is in the basal plane, down to 1.8 K, by magnetic susceptibility, on a single crystal (Sangeetha et al., arXiv:1605.02052, 2016).", "The measured Debye temperature is 297 K, a lower limit if spin waves contribute, from the low-temperature heat capacity, on a single crystal (Sangeetha et al., arXiv:1605.02052, 2016).", "A real order can be non-collinear, or repeat over a longer distance than any of the few arrangements that are calculated."], "notes_on_the_results": {"notes": ["Through its 6 As, Ca shares edges with 6 Ca and 6 Mn, and corners with 12 Mn. Through its 4 As, Mn shares edges with 3 Ca and 3 Mn, and corners with 6 Ca and 6 Mn (Mn–As–Mn 110°).", "The formation energy is relative to fcc Ca, antiferromagnetic δ-Mn (lower in r²SCAN than its usual form) and black As (not its usual form).", "Learned potentials relaxed some other structures of this formula and put them higher, and DFT didn't calculate them, so one may still be lower.", "In rougher runs, whose k-points may differ, another magnetic order lies only 0.3 meV per Mn above the one that is given, and has a gap in r²SCAN that is about 0.6 eV wider.", "The band gap is indirect, from Γ to M. The least direct gap lies at a point near k = (0.08, 0, 0). Here k is in the reciprocal axes of the conventional cell.", "Without a U, the gap in r²SCAN of a compound with moments on an open d shell can be several times too narrow."]}, "run_times": {"relaxation_and_ground_state": ["r²SCAN single point, 13 runs (spin-polarised): from 7 s (5 atoms, 144 k-points) to 2.2 min (20 atoms, 90 k-points) on 4 vCPUs, summing to 6.0 min.", "r²SCAN single point (20 atoms, 144 k-points, spin-polarised, light settings): 3 s on one H100 GPU.", "r²SCAN single point (20 atoms, 144 k-points, spin-polarised, light settings): 16 s on 16 vCPUs (AMD EPYC).", "r²SCAN relaxation, 4 runs (spin-polarised): from 9 s (5 atoms, 450 k-points, 2 steps) to 31 s (10 atoms, 80 k-points, 5 steps) on 4 vCPUs, summing to 77 s.", "r²SCAN relaxation (20 atoms, 24 k-points, spin-polarised, 6 steps): 37 s on 16 vCPUs (Intel Xeon).", "r²SCAN single point with band energies, 2 runs (5 atoms, 450 k-points, spin-polarised): 14 s (bands at 41 k-points) and 23 s (bands at 174 k-points) on 4 vCPUs (AMD EPYC 9R45).", "Together these used 46 vCPU-minutes and 3 s of an H100."]}}